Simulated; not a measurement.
{"formula": "W7MoSe16", "space_group": "P-6m2", "property": "a calculation that gave no result", "of": {"calculation": "the study of a defect in HSE06", "settings": {"put": "Re", "on": "Mo"}}, "method": {"name": "the study of a defect in HSE06, for the crystal as relaxed in r²SCAN+rVV10", "program": "VASP 6.6.1"}, "caution": "The crystal's structure or ground state is in some doubt; see the notes after the results.", "structure": {"cell": {"a": 6.602, "c": 13.143}, "sites": [["W", "1a", 0, 0, 0], ["W", "3j", 0.5, 0.5, 0], ["W", "3k", 0.8327, 0.1673, 0.5], ["Mo", "1d", "1/3", "2/3", 0.5], ["Se", "2g", 0, 0, 0.3737], ["Se", "2h", "1/3", "2/3", 0.1267], ["Se", "6n", 0.5001, 0.4999, 0.3734], ["Se", "6n", 0.8333, 0.1667, 0.1267]], "relaxed_in": "r²SCAN+rVV10", "starting_structure": "an ordered model of a disordered alloy, made by putting other elements into a structure from the Materials Project or the Crystallography Open Database and relaxing it with the learned potential PET-OMat"}, "ground_state": {"method": "r²SCAN+rVV10", "program": "our DFT code", "energy_above_hull_meV_per_atom": 0, "magnetic_order": "none"}, "notes_on_the_results": {"notes": ["Not enough of the hybrid's runs finished soundly to give an energy.", "The remaining notes are on the crystal's structure and ground state.", "At its size, the gap in r²SCAN+rVV10 is typically 20 to 40% too narrow, by our tests, and can be under half the real one."]}, "run_times": {"this_calculation": ["Our DFT code, r²SCAN single point, 2 runs (24 atoms): 18 s (32 k-points) and 41 s (108 k-points) on 4 vCPUs (AMD EPYC 9R45).", "Our DFT code, r²SCAN single point with band energies (24 atoms, 32 k-points, bands at 40 k-points): 27 s on 16 vCPUs (AMD EPYC).", "Our DFT code, r²SCAN single point with band energies, 3 runs (24 atoms): from 33 s (32 k-points, bands at 8 k-points) to 36 s (75 k-points, bands at 4 k-points) on 4 vCPUs (AMD EPYC), summing to 1.7 min.", "Our DFT code, HSE06 single point with band energies (24 atoms, 32 k-points, bands at 2 k-points): 2.4 min on 32 vCPUs (AMD EPYC).", "Our DFT code, r²SCAN DFPT Γ-point phonons, permittivity and Born charges with their ground state (24 atoms, 75 k-points, further k-points of its own for the field's response): 4.9 min on 16 vCPUs (AMD EPYC).", "pydefect, finite-size charge corrections, 20 runs: 2 to 6 s each on 4 vCPUs (AMD EPYC), summing to 56 s."]}}